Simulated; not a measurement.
{"formula": "Ca3Zn7Ga4", "space_group": "C2/m", "property": "electric field gradients and quadrupole couplings", "method": {"name": "r²SCAN", "program": "dft", "known_error": "In our tests on 74 crystals, 83 quadrupole couplings of various elements lay typically 10% from the measured ones, and within 25% four times in five, though small ones can be far off."}, "notes": ["The gradients are for atoms at rest. Vzz is the tensor's principal value of largest size. A coupling is the size of eQVzz/h, for the isotope's tabulated quadrupole moment Q (Stone, IAEA, INDC(NDS)-0833, 2021). A site's number counts its element's sites in the structure's order."], "caution": "Some of these results are doubtful; see the notes after them.", "structure": {"cell": {"a": 15.812, "b": 4.261, "c": 9.548, "beta": 127.07}, "sites": [["Ca", "2a", 0, 0, 0], ["Ca", "4i", 0.2996, 0, 0.2997], ["Zn", "2c", 0, 0, 0.5], ["Zn", "4i", 0.1355, 0, 0.8577], ["Zn", "4i", 0.3382, 0, 0.6989], ["Zn", "4i", 0.4985, 0, 0.3045], ["Ga", "4i", 0.1345, 0, 0.4149], ["Ga", "4i", 0.3369, 0, 0.9732]], "relaxed_in": "r²SCAN", "starting_structure": "a calculated one from the Alexandria database"}, "values": {"sites": {"Ca1": {"Vzz_1e21_V_per_m2": 1.35, "asymmetry": 0.66, "isotope": "43Ca", "quadrupole_coupling_size_MHz": 1.33, "highest_NQR_line_MHz": 0.272}, "Ca2": {"Vzz_1e21_V_per_m2": -0.91, "asymmetry": 0.61, "isotope": "43Ca", "quadrupole_coupling_size_MHz": 0.895, "highest_NQR_line_MHz": 0.184}, "Zn1": {"Vzz_1e21_V_per_m2": 0.96, "asymmetry": 0.1, "isotope": "67Zn", "quadrupole_coupling_size_MHz": 2.83, "highest_NQR_line_MHz": 0.847}, "Zn2": {"Vzz_1e21_V_per_m2": 3.21, "asymmetry": 0.19, "isotope": "67Zn", "quadrupole_coupling_size_MHz": 9.47, "highest_NQR_line_MHz": 2.82}, "Zn3": {"Vzz_1e21_V_per_m2": 2.53, "asymmetry": 0.07, "isotope": "67Zn", "quadrupole_coupling_size_MHz": 7.46, "highest_NQR_line_MHz": 2.24}, "Zn4": {"Vzz_1e21_V_per_m2": -2.12, "asymmetry": 0.93, "isotope": "67Zn", "quadrupole_coupling_size_MHz": 6.26, "highest_NQR_line_MHz": 1.68}, "Ga1": {"Vzz_1e21_V_per_m2": 6.21, "asymmetry": 0.47, "Vzz_axis": "at 76° to its shortest bond (to Zn)", "isotope": "69Ga", "quadrupole_coupling_size_MHz": 25.7, "highest_NQR_line_MHz": 13.3}, "Ga2": {"Vzz_1e21_V_per_m2": 4.24, "asymmetry": 0.53, "Vzz_axis": "at 74° to its shortest bond (to Zn)", "isotope": "69Ga", "quadrupole_coupling_size_MHz": 17.5, "highest_NQR_line_MHz": 9.17}}}, "ground_state": {"method": "r²SCAN", "program": "dft", "energy_above_hull_meV_per_atom": 30, "magnetic_order": "none"}, "notes_on_the_results": {"notes": ["At Ga2, a coarser mesh of k-points changes the gradient by 5%.", "By Löwdin's projections, Ga1's p orbital along the axis of Vzz holds 0.96 electrons, and the two across it 1.10 each on average; Ga2's p orbital along the axis of Vzz holds 0.98 electrons, and the two across it 1.08 each on average. These counts move charge from anions to cations, so they compare only between sites with like neighbours, and to about 0.03 electron. In our tests an imbalance of under 0.2 electron followed the gradient poorly.", "At Ca1, Ca2, Zn1, Zn2, Zn3 and Zn4, a coarser mesh of k-points may change the gradient by up to a quarter, or by 0.04 × 10²¹ V/m² where it is small.", "Where the asymmetry is near 1, Vzz's sign and axis say little."]}, "run_times": {"this_property": ["r²SCAN single point with electric field gradients, 2 runs (14 atoms): 20 s (400 k-points) and 26 s (675 k-points) on 16 vCPUs (AMD EPYC).", "r²SCAN single point (14 atoms, 400 k-points): 28 s on 16 vCPUs (AMD EPYC).", "Together these used 20 vCPU-minutes."]}}